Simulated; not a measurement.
{"molecule": "ReO3(OH)", "what": "How hydroxotrioxorhenium ionises, takes up an electron and breaks into ions, in the gas", "formula": "HO4Re", "ligands": {"OH": "hydroxo"}, "about": "Each species is calculated as one molecule in vacuum, in its lowest form found. Molecules are chosen to fill series, and some have never been made.", "series": ["The ions of ReO3X, in the gas", "The ions of ReOₙ(OH), in the gas", "Ions by the loss of O from ReO3X, in the gas", "Ions by the loss of O from ReOₙ(OH), in the gas", "Ions by the loss of X from ReO3X, in the gas", "Ions by the loss of OH from ReOₙ(OH), in the gas"], "method": {"program": "PySCF 2.15.1, with density fitting. Our own code converges most of its orbitals, by direct minimisation, moves the atoms, and does some of its sums in a faster order.", "structures": "Relaxed in ωB97X-D3(BJ) and def2-TZVP (def2-SVP on C and H past 12 atoms), with core potentials beyond Kr, and with diffuse s and p functions for an anion. Differences of its forces gave the harmonic vibrations. Hirshfeld's charges and spins rest on spherical, spin-restricted Hartree–Fock atoms in their ground configurations, with fractional fillings.", "search": "A neutral's shapes, conformers and spins were searched with the learned potential OrbMol-v2, and then with DFT. Each ion was relaxed in its likely spins, first in def2-SVP, from the neutral's structure, from forms that the potential proposed and, with up to 8 atoms, from stretched and bent ones. It's the lowest form that any start reached, even if its bonds changed. Other isomers weren't searched for, and may lie lower.", "energies": "Differences of single points on those structures, with all electrons and scalar relativity (X2C), in x2c-TZVPPall with diffuse s, p and d functions (on H, x2c-TZVPall with a diffuse s). Each electronic state is the lowest found in ωB97X-D3(BJ), and the other methods start from it. Open shells are unrestricted, and so is a singlet where that was found to lower it. The main method is ωB97M-V, whose VV10 term is added after convergence, and B2GP-PLYP is a double hybrid. Each species has the spin that is lowest in ωB97M-V, unless all three other functionals put another lower. PBE0, and r²SCAN more so, tend to spread a hole or an extra electron too widely, which makes such ions too stable. An anion counts only if it holds its electron, in ωB97M-V and at its own structure, since the energy of one that doesn't depends on the basis.", "CCSD(T)": "On BHandHLYP's determinant of the same state, in x2c-QZVPPall with diffuse s to f functions (on H, x2c-TZVPPall with diffuse s and p). The empty orbitals are cut to the natural ones with fillings over about 10⁻⁴, and MP2 adds the rest. The valence is correlated, with the outer core of groups 1 to 12 and the filled d shell of groups 13 and 14. It isn't extrapolated to a complete basis.", "shared_terms": "Every method's value includes the same spin–orbit shift, from two-component X2C with Boettger's screening, in a split-valence basis, with 30% exact and 70% non-collinear Slater exchange, whose spin part is scaled where a transition metal's spin would otherwise change. In tests that scaling itself lowered a state by up to 0.14 eV (2% of an ionisation energy), and which states had it isn't recorded. The shift can also miss much of a degenerate level's lowering, which matters most in small radicals of heavy metals. Adiabatic values and thresholds are for 0 K, with the same unscaled zero-point energies. Vertical ones have none. An affinity is positive where the anion lies below the neutral.", "neutrals_whose_search_was_refined_in_PBE0-D3(BJ)_in_dft": ["ReO3(OH)", "ReO3", "OH"]}, "checks_against_measurements": ["On 24 measured vertical ionisation energies of transition metals' compounds (d⁰ and d¹⁰ halides and oxides, metallocenes and two carbonyls), ωB97M-V is off by a mean of 0.22 eV (2.3%), which passes the limit of 5% that was set beforehand, as do its trends. It had no case like this one, so this counts as unchecked.", "On 23 measured adiabatic ionisation energies of transition metals' compounds (small oxides, carbonyls, Cp compounds and three monofluorides), ωB97M-V is off by a mean of 0.22 eV (2.9%), which passes the limit of 5% that was set beforehand, as do its trends. It had no case like this one, so this counts as unchecked.", "On 36 measured adiabatic electron affinities of transition metals' compounds (mostly oxides and carbonyls, with only two halides), ωB97M-V is off by a mean of 0.20 eV (9.8%), which passes the limit of 12% that was set beforehand, as do its trends. It had no case like this one, so this counts as unchecked.", "On 14 measured vertical detachment energies (two thirds of them of metal halides' closed-shell anions), ωB97M-V is off by a mean of 0.13 eV (2.7%), but that is too few to judge. It gave no value for 1 more. Its mean signed error is -2.0%, and its largest is 0.22 eV. Its differences between related molecules are 17% off, and 5 of the 5 that are clearly not zero have the right sign. The other methods' mean errors are PBE0-D3(BJ) 11.1% on 14, r²SCAN-D4 15.0% on 14, B2GP-PLYP-D3(BJ) 5.4% on 14, CCSD(T) 1.2% on 14.", "On 16 measured thresholds of dissociative ionisation (of halomethanes, three hydrides and three carbonyls), ωB97M-V is off by a mean of 0.25 eV (2.1%), which passes the limit of 3% that was set beforehand, as do its trends. It had no case like this one, so this counts as unchecked.", "Vertical affinities and the other thresholds have no check of their own."], "check_of_the_search": "120 of these molecules, of up to 25 atoms, were drawn at random and calculated again from other starts, with twice the search. Of 63 main-group ones, 59 kept their ionisation energies and adiabatic affinity within 0.05 eV (about 0.5% of an ionisation energy), and in 1 a value changed by over 0.2 eV or only one search found the ion. Of 57 with a transition metal, 54 kept their ionisation energies and adiabatic affinity within 0.05 eV (about 0.5% of an ionisation energy), and in none a value changed by over 0.2 eV or only one search found the ion.", "check_in_a_second_code": "Psi4 1.11 repeated ωB97M-V's single points for 56 small molecules drawn at random, from its own first guess and with no search for the electronic state. Of 99 adiabatic ionisation energies and affinities, 88 agree within 0.02 eV (about 0.2% of an ionisation energy, or 1% of an affinity), and 9 differ by over 0.1 eV. In 8 of those Psi4's total energies are the higher, as they would be if it stopped in a higher state. The median difference is 0.3 meV. ", "doubts": ["Some of these results are doubtful; see the notes after them."], "ionisation": {"vertical_ionisation_energy": {"eV": {"ωB97M-V": 12.05, "PBE0-D3(BJ)": 11.89, "r²SCAN-D4": 11.72, "B2GP-PLYP-D3(BJ)": 12.44, "CCSD(T)": 12.09}, "agreement": "They agree on its sign, and span 0.72 eV (6% of ωB97M-V's).", "of_which_eV": {"spin–orbit": 0.0}}, "adiabatic_ionisation_energy": {"eV": {"ωB97M-V": 11.6, "PBE0-D3(BJ)": 11.5, "r²SCAN-D4": 11.44, "B2GP-PLYP-D3(BJ)": 11.87, "CCSD(T)": 11.69}, "agreement": "They agree on its sign, and span 0.43 eV (4% of ωB97M-V's).", "of_which_eV": {"zero-point": -0.04, "spin–orbit": 0.0}}, "the_ion's_relaxation_from_the_neutral's_structure_in_ωB97M-V_eV": -0.42, "the_orbital_that_is_emptied_in_ωB97M-V": {"percent_on": {"O 2p": 99}, "rms_radius_Å": 1.6, "without_that_electron_it_is_a": "doublet"}}, "attachment": {"vertical_electron_affinity": {"eV": {"ωB97M-V": 1.02, "PBE0-D3(BJ)": 0.9, "r²SCAN-D4": 0.78, "B2GP-PLYP-D3(BJ)": 0.46, "CCSD(T)": 0.64}, "agreement": "They agree on its sign, and span 0.56 eV (55% of ωB97M-V's).", "of_which_eV": {"spin–orbit": 0.09}}, "adiabatic_electron_affinity": {"eV": {"ωB97M-V": 1.72, "PBE0-D3(BJ)": 1.58, "r²SCAN-D4": 1.45, "B2GP-PLYP-D3(BJ)": 1.36, "CCSD(T)": 1.55}, "agreement": "They agree on its sign, and span 0.36 eV (21% of ωB97M-V's).", "of_which_eV": {"zero-point": 0.01, "spin–orbit": 0.0}}, "anion's_vertical_detachment_energy": {"eV": {"ωB97M-V": 2.68, "PBE0-D3(BJ)": 2.52, "r²SCAN-D4": 2.28, "B2GP-PLYP-D3(BJ)": 2.02, "CCSD(T)": 2.23}, "agreement": "They agree on its sign, and span 0.66 eV (25% of ωB97M-V's).", "of_which_eV": {"spin–orbit": 0.03}}, "the_ion's_relaxation_from_the_neutral's_structure_in_ωB97M-V_eV": -0.79, "the_extra_electron's_orbital_in_the_relaxed_anion_in_ωB97M-V": {"percent_on": {"Re 5d": 50, "O 2p": 36, "Re 6s": 6}, "rms_radius_Å": 1.6, "without_that_electron_it_is_a": "singlet"}}, "breaking": {"a_threshold_is": "The least energy that an electron has to bring, for two parts at rest in their lowest forms. An ion can appear later than that, since no barrier or rate of breaking is calculated, and attachment happens only at the molecule's resonances, which aren't calculated either. A negative threshold means that the step gives out energy. To break a bond into neutrals or an ion pair, an electron usually has to excite the molecule first, which can take several eV more than the energy given. Only the breaks that are listed were calculated, and another, such as one within a ligand or the loss of H2 or HX, may need less.", "breaks": [{"parts": [{"species": "ReO2(OH)", "name": "hydroxodioxorhenium", "spins": {"ReO2(OH)": "singlet", "ReO2(OH)⁺": "doublet", "ReO2(OH)⁻": "doublet"}, "in_ωB97M-V_eV": {"adiabatic ionisation energy": 9.58, "adiabatic electron affinity": 1.88}}, {"species": "O", "name": "oxygen atom", "spins": {"O": "triplet", "O⁺": "quartet", "O⁻": "doublet"}, "in_ωB97M-V_eV": {"adiabatic ionisation energy": 13.79, "adiabatic electron affinity": 1.47}}], "thresholds": [{"bond dissociation energy at 0 K": "ReO3(OH) → ReO2(OH) + O", "eV": {"ωB97M-V": 5.63, "PBE0-D3(BJ)": 5.9, "r²SCAN-D4": 6.36, "B2GP-PLYP-D3(BJ)": 6.09, "CCSD(T)": 5.84}, "agreement": "They agree on its sign, and span 0.73 eV (13% of ωB97M-V's).", "of_which_eV": {"zero-point": -0.11, "spin–orbit": -0.02}}, {"dissociative ionisation": "e⁻ + ReO3(OH) → ReO2(OH)⁺ + O + 2 e⁻", "eV": {"ωB97M-V": 15.21, "PBE0-D3(BJ)": 15.28, "r²SCAN-D4": 15.58, "B2GP-PLYP-D3(BJ)": 15.46, "CCSD(T)": 15.31}, "agreement": "They agree on its sign, and span 0.37 eV (2% of ωB97M-V's).", "of_which_eV": {"zero-point": -0.11, "spin–orbit": 0.02}, "dissociation_energy_of_ReO3(OH)⁺_into_these_in_ωB97M-V_eV": 3.61}, {"dissociative ionisation": "e⁻ + ReO3(OH) → ReO2(OH) + O⁺ + 2 e⁻", "eV": {"ωB97M-V": 19.41, "PBE0-D3(BJ)": 19.73, "r²SCAN-D4": 20.04, "B2GP-PLYP-D3(BJ)": 19.73, "CCSD(T)": 19.34}, "agreement": "They agree on its sign, and span 0.70 eV (4% of ωB97M-V's).", "of_which_eV": {"zero-point": -0.11, "spin–orbit": -0.02}, "dissociation_energy_of_ReO3(OH)⁺_into_these_in_ωB97M-V_eV": 7.81}, {"dissociative attachment": "e⁻ + ReO3(OH) → ReO2(OH)⁻ + O", "eV": {"ωB97M-V": 3.75, "PBE0-D3(BJ)": 4.07, "r²SCAN-D4": 4.6, "B2GP-PLYP-D3(BJ)": 4.4, "CCSD(T)": 4.05}, "agreement": "They agree on its sign, and span 0.85 eV (23% of ωB97M-V's).", "of_which_eV": {"zero-point": -0.13, "spin–orbit": 0.03}, "dissociation_energy_of_ReO3(OH)⁻_into_these_in_ωB97M-V_eV": 5.46}, {"dissociative attachment": "e⁻ + ReO3(OH) → ReO2(OH) + O⁻", "eV": {"ωB97M-V": 4.16, "PBE0-D3(BJ)": 4.53, "r²SCAN-D4": 4.87, "B2GP-PLYP-D3(BJ)": 4.71, "CCSD(T)": 4.45}, "agreement": "They agree on its sign, and span 0.71 eV (17% of ωB97M-V's).", "of_which_eV": {"zero-point": -0.11, "spin–orbit": -0.02}, "dissociation_energy_of_ReO3(OH)⁻_into_these_in_ωB97M-V_eV": 5.87}, {"ion pair": "e⁻ + ReO3(OH) → ReO2(OH)⁺ + O⁻ + e⁻", "eV": {"ωB97M-V": 13.74, "PBE0-D3(BJ)": 13.91, "r²SCAN-D4": 14.09, "B2GP-PLYP-D3(BJ)": 14.09, "CCSD(T)": 13.92}, "agreement": "They agree on its sign, and span 0.35 eV (3% of ωB97M-V's).", "of_which_eV": {"zero-point": -0.11, "spin–orbit": 0.02}}]}, {"parts": [{"species": "ReO3", "name": "rhenium trioxide", "spins": {"ReO3": "doublet", "ReO3⁺": "singlet", "ReO3⁻": "singlet"}, "in_ωB97M-V_eV": {"adiabatic ionisation energy": 10.75, "adiabatic electron affinity": 3.61}}, {"species": "OH", "name": "hydroxyl radical", "spins": {"OH": "doublet", "OH⁺": "triplet", "OH⁻": "singlet"}, "in_ωB97M-V_eV": {"adiabatic ionisation energy": 12.98, "adiabatic electron affinity": 1.7}}], "thresholds": [{"bond dissociation energy at 0 K": "ReO3(OH) → ReO3 + OH", "eV": {"ωB97M-V": 4.5, "PBE0-D3(BJ)": 4.56, "r²SCAN-D4": 4.71, "B2GP-PLYP-D3(BJ)": 4.71, "CCSD(T)": 4.55}, "agreement": "They agree on its sign, and span 0.21 eV (5% of ωB97M-V's).", "of_which_eV": {"zero-point": -0.16, "spin–orbit": 0.03}}, {"dissociative ionisation": "e⁻ + ReO3(OH) → ReO3⁺ + OH + 2 e⁻", "eV": {"ωB97M-V": 15.25, "PBE0-D3(BJ)": 15.16, "r²SCAN-D4": 15.18, "B2GP-PLYP-D3(BJ)": 14.91, "CCSD(T)": 14.95}, "agreement": "They agree on its sign, and span 0.34 eV (2% of ωB97M-V's).", "of_which_eV": {"zero-point": -0.13, "spin–orbit": 0.01}, "dissociation_energy_of_ReO3(OH)⁺_into_these_in_ωB97M-V_eV": 3.65}, {"dissociative ionisation": "e⁻ + ReO3(OH) → ReO3 + OH⁺ + 2 e⁻", "eV": {"ωB97M-V": 17.48, "PBE0-D3(BJ)": 17.52, "r²SCAN-D4": 17.71, "B2GP-PLYP-D3(BJ)": 17.64, "CCSD(T)": 17.47}, "agreement": "They agree on its sign, and span 0.24 eV (1% of ωB97M-V's).", "of_which_eV": {"zero-point": -0.2, "spin–orbit": 0.03}, "dissociation_energy_of_ReO3(OH)⁺_into_these_in_ωB97M-V_eV": 5.88}, {"dissociative attachment": "e⁻ + ReO3(OH) → ReO3⁻ + OH", "eV": {"ωB97M-V": 0.89, "PBE0-D3(BJ)": 1.18, "r²SCAN-D4": 1.48, "B2GP-PLYP-D3(BJ)": 1.32, "CCSD(T)": 1.05}, "agreement": "They agree on its sign, and span 0.59 eV (66% of ωB97M-V's).", "of_which_eV": {"zero-point": -0.17, "spin–orbit": 0.03}, "dissociation_energy_of_ReO3(OH)⁻_into_these_in_ωB97M-V_eV": 2.6}, {"dissociative attachment": "e⁻ + ReO3(OH) → ReO3 + OH⁻", "eV": {"ωB97M-V": 2.8, "PBE0-D3(BJ)": 2.99, "r²SCAN-D4": 3.1, "B2GP-PLYP-D3(BJ)": 2.97, "CCSD(T)": 2.77}, "agreement": "They agree on its sign, and span 0.33 eV (12% of ωB97M-V's).", "of_which_eV": {"zero-point": -0.15, "spin–orbit": 0.03}, "dissociation_energy_of_ReO3(OH)⁻_into_these_in_ωB97M-V_eV": 4.51}, {"ion pair": "e⁻ + ReO3(OH) → ReO3⁺ + OH⁻ + e⁻", "eV": {"ωB97M-V": 13.55, "PBE0-D3(BJ)": 13.58, "r²SCAN-D4": 13.57, "B2GP-PLYP-D3(BJ)": 13.18, "CCSD(T)": 13.17}, "agreement": "They agree on its sign, and span 0.41 eV (3% of ωB97M-V's).", "of_which_eV": {"zero-point": -0.13, "spin–orbit": 0.01}}]}], "notes": ["In ωB97M-V the lowest dissociative ionisation here is e⁻ + ReO3(OH) → ReO2(OH)⁺ + O + 2 e⁻, at 15.21 eV. Another is lower in PBE0-D3(BJ), r²SCAN-D4, B2GP-PLYP-D3(BJ) and CCSD(T).", "In ωB97M-V the lowest dissociative attachment here is e⁻ + ReO3(OH) → ReO3⁻ + OH, at 0.89 eV. It's the lowest in the other methods too."]}, "structures": [{"species": "ReO3(OH)", "spin": "singlet", "in_ωB97X-D3(BJ)": {"parts": [{"part": "Re", "count": 1, "Hirshfeld_charge_e": 0.94}, {"part": "O", "count": 3, "distances_Å": {"Re–O": 1.69}, "Hirshfeld_charge_e": -0.29}, {"part": "OH", "count": 1, "distances_Å": {"Re–O": 1.866}, "Hirshfeld_charge_e": -0.07}], "angles_degrees": {"O–Re–O": [107, 109, 110]}, "zero_point_energy_eV": 0.636, "harmonic_wavenumbers_cm⁻¹": "162 261 268 315 354 362 697 774 1044 1047 1099 3872", "atoms_Å": "Re 0.000 0.000 0.000; O -0.319 -1.326 -0.998; O -1.430 0.876 0.208; O 0.589 -0.521 1.494; O 1.312 1.083 -0.768; H 1.184 1.488 -1.632"}}, {"species": "ReO3(OH)⁺", "spin": "doublet", "⟨S²⟩_in_ωB97M-V": 0.77, "starts_relaxed": {"by the learned potential": 24, "by DFT": 8}, "in_ωB97X-D3(BJ)": {"parts": [{"part": "Re", "count": 1, "Hirshfeld_charge_e": 1.14, "Hirshfeld_spin": -0.07}, {"part": "O", "count": 1, "distances_Å": {"Re–O": 1.833}, "Hirshfeld_charge_e": 0.0, "Hirshfeld_spin": 0.87}, {"part": "O", "count": 1, "distances_Å": {"Re–O": 1.658}, "Hirshfeld_charge_e": -0.13, "Hirshfeld_spin": 0.04}, {"part": "O", "count": 1, "distances_Å": {"Re–O": 1.666}, "Hirshfeld_charge_e": -0.11, "Hirshfeld_spin": 0.17}, {"part": "OH", "count": 1, "distances_Å": {"Re–O": 1.8}, "Hirshfeld_charge_e": 0.09, "Hirshfeld_spin": -0.02}], "angles_degrees": {"O–Re–O": [104, 108, 109, 110, 112, 113]}, "zero_point_energy_eV": 0.597, "harmonic_wavenumbers_cm⁻¹": "177 230 260 270 295 380 544 693 871 1030 1130 3759", "atoms_Å": "Re 0.000 0.000 0.000; O -0.444 -1.646 -0.675; O -1.412 0.788 0.367; O 0.822 -0.339 1.409; O 1.053 0.936 -1.121; H 1.000 1.766 -1.622"}}, {"species": "ReO3(OH)⁻", "spin": "doublet", "⟨S²⟩_in_ωB97M-V": 0.75, "starts_relaxed": {"by the learned potential": 24, "by DFT": 8}, "in_ωB97X-D3(BJ)": {"parts": [{"part": "Re", "count": 1, "Hirshfeld_charge_e": 0.61, "Hirshfeld_spin": 0.65}, {"part": "O", "count": 2, "distances_Å": {"Re–O": 1.723}, "Hirshfeld_charge_e": -0.44, "Hirshfeld_spin": 0.01}, {"part": "O", "count": 1, "distances_Å": {"Re–O": 1.768}, "Hirshfeld_charge_e": -0.48, "Hirshfeld_spin": 0.26}, {"part": "OH", "count": 1, "distances_Å": {"Re–O": 1.942}, "Hirshfeld_charge_e": -0.26, "Hirshfeld_spin": 0.07}], "angles_degrees": {"O–Re–O": [88, 111, 113, 116]}, "zero_point_energy_eV": 0.627, "harmonic_wavenumbers_cm⁻¹": "178 247 299 300 329 574 620 889 952 959 1007 3762", "atoms_Å": "Re 0.000 0.000 0.000; O -0.379 -1.496 -0.766; O -1.342 1.145 -0.120; O 0.593 -0.103 1.615; O 1.027 1.203 -1.126; H 0.448 1.951 -1.327"}}], "notes_on_the_results": {"doubts": ["ωB97M-V is 0.45 eV from CCSD(T) for the anion's vertical detachment energy (and over 0.35 eV for the vertical electron affinity and 1 threshold), so the main value is unsure.", "CCSD(T) is unsure, since its triples move it by 0.68 eV for e⁻ + ReO3(OH) → ReO2(OH)⁻ + O (and over 0.6 eV for 2 more thresholds).", "In the reference determinant of B2GP-PLYP-D3(BJ), ReO3(OH)⁺ at the neutral's structure is a mixture of spins (⟨S²⟩ is 0.97, against 0.75 for a pure doublet), which makes B2GP-PLYP-D3(BJ) less sure."]}, "run_times": ["ωB97X-D3(BJ) relaxations of a neutral species, with its vibrations, and its single points in four functionals and with spin–orbit coupling, and its ions at that structure, its Hartree–Fock orbitals and its dipole in small fields, in PySCF, 5 runs (1 to 6 atoms): 21 to 681 s each on 4 vCPUs (AMD EPYC).", "CCSD(T) in a quadruple-zeta basis, in PySCF, 18 runs (4 to 6 atoms): 78 to 1,469 s each on 16 vCPUs (AMD EPYC, Intel Xeon).", "search over the ions' shapes, conformers and spins, with the learned potential OrbMol-v2, 3 runs (4 to 6 atoms): 25 to 38 s each on 4 vCPUs (AMD EPYC).", "ωB97X-D3(BJ) relaxations of a cation, with its vibrations, and its single points in four functionals and with spin–orbit coupling, in PySCF, 5 runs (1 to 6 atoms): 7 to 1,069 s each on 4 vCPUs (AMD EPYC).", "ωB97X-D3(BJ) relaxations of an anion, with its vibrations, and its single points in four functionals and with spin–orbit coupling, in PySCF, 5 runs (1 to 6 atoms): 10 to 794 s each on 4 vCPUs (AMD EPYC).", "search over shapes, conformers and spins, with the learned potential OrbMol-v2 (5 atoms): 29 s on 4 vCPUs (AMD EPYC).", "CCSD(T) in a quadruple-zeta basis, in PySCF, 6 runs (1 to 2 atoms): 5 to 10 s each on 4 vCPUs (AMD EPYC)."]}